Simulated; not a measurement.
{"formula": "SrCu6Si2", "space_group": "P4/mmm", "property": "Bader charges", "method": {"name": "r²SCAN, with Bader's analysis of the density", "program": "our DFT code", "known_error": "In our tests on over 100 crystals, our DFT code's and VASP's mean charges of an element differed by 0.01 e in the median, and by about 0.3 e at most, in perchlorates, where our DFT code's match a calculation with all the electrons."}, "notes": ["Sites are numbered by element in the order of the structure's list, and are given only where an element's atoms differ by 0.05 e or more.", "A Bader charge is not an oxidation state: in a salt it's usually smaller, and in an alloy it also counts how the atoms share the space.", "Our own script averages the atoms' charges, and gives any maximum of the density on a bond between two like atoms of a non-metal or metalloid to those atoms.", "Electrons between the atoms, as in an electride, count as an atom's unless the density has a maximum there."], "structure": {"cell": {"a": 4.158, "c": 7.659}, "sites": [["Sr", "1a", 0, 0, 0], ["Cu", "1b", 0, 0, 0.5], ["Cu", "1d", 0.5, 0.5, 0.5], ["Cu", "4i", 0, 0.5, 0.3203], ["Si", "2h", 0.5, 0.5, 0.1654]], "relaxed_in": "r²SCAN", "starting_structure": "a calculated one from the Alexandria database"}, "values": {"mean_charges_e": {"Sr": 1.35, "Cu": -0.1, "Si": -0.36}, "charges_of_unlike_sites_e": {"Cu1": -0.05, "Cu2": 0.0, "Cu3": -0.14}, "mean_basin_volumes_Å3": {"Sr": 17.0, "Cu": 13.1, "Si": 18.4}}, "ground_state": {"method": "r²SCAN", "program": "our DFT code", "energy_above_hull_meV_per_atom": 42, "magnetic_order": "none"}, "run_times": {"this_property": ["Our DFT code, r²SCAN single point with Bader charges (9 atoms, 648 k-points): 25 s on 4 vCPUs (AMD EPYC)."]}}